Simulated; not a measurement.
{"formula": "SnNb2O6", "space_group": "R3m", "property": "effective masses", "method": {"name": "r²SCAN without spin–orbit coupling or phonons, as the bare bands' conductivity masses, averaged over each edge's carriers at 300 K", "program": "The DFT code and BoltzTraP2 26.3.1"}, "notes": ["A carrier's mass is the harmonic mean over directions.", "The distance to the next band is the least at one k-point, among the states within 0.1 eV of the edge.", "Spin–orbit coupling on its heavy atoms can change the masses markedly.", "Values are capped at 50 mₑ. A heavier mass is only rough, and the interpolation's noise can make it far too light.", "Coordinates of k are in the reciprocal axes of the conventional cell.", "The remaining notes are on the crystal's structure and ground state.", "The gap in r²SCAN is typically 20 to 30% too narrow, by our tests."], "caution": "Some of these results are doubtful; see the notes after them.", "structure": {"cell": {"a": 10.583, "c": 11.589}, "sites": [["Sn", "3a", 0, 0, 0], ["Sn", "3a", 0, 0, 0.2716], ["Sn", "3a", 0, 0, 0.6116], ["Nb", "18c", 0.0169, 0.3383, 0.1366], ["O", "9b", 0.0892, 0.9108, 0.1287], ["O", "9b", 0.1554, 0.8446, 0.789], ["O", "9b", 0.1799, 0.8201, 0.5136], ["O", "9b", 0.2339, 0.7661, 0.1764], ["O", "18c", 0.0499, 0.381, 0.9837]], "relaxed_in": "r²SCAN", "starting_structure": "a guess, made by putting other elements into another crystal's structure, and relaxing or resizing it with learned potentials"}, "values": {"electron_mass_mₑ": 6.9, "electron_masses_by_direction_mₑ": {"in the ab plane": 4.7, "along c": "over 50"}, "electron_density_of_states_mass_mₑ": 15, "effective_density_of_conduction_states_at_300_K_per_cm3": 1.5e+21, "conduction_bottom_at": "near k = (0.35, 0.35, 0)", "distance_to_the_next_conduction_band_eV": 0.38, "hole_mass_mₑ": 3.4, "hole_masses_by_direction_mₑ": {"in the ab plane": 27, "along c": 1.2}, "hole_density_of_states_mass_mₑ": 12, "effective_density_of_valence_states_at_300_K_per_cm3": 1.1e+21, "valence_top_at": "near k = (0.01, 0.54, 0.45)", "distance_to_the_next_valence_band_eV": 0.18}, "ground_state": {"method": "r²SCAN", "program": "dft", "energy_above_hull_meV_per_atom": 30, "magnetic_order": "none"}, "notes_on_the_results": {"notes": ["The conduction band comes within 0.02 eV of its bottom at a point near k = (0.3, 0.39, 0.5) too.", "Electrons, whose edge lies at a point near k = (0.35, 0.35, 0): 4.66 mₑ in the ab plane and 210 along c, with a harmonic mean of 6.91. Their band comes within 0.02 eV of that edge at a point near k = (0.3, 0.39, 0.5), where the gap counts as direct. Their density-of-states mass, with all bands and valleys, is 15.4 mₑ. At the edge's own wavevector, the next band lies 0.43 eV higher. Among the states within 0.1 eV of the edge, that vertical distance falls to about 0.38 eV.", "The valence band comes within 0.02 eV of its top at a point near k = (0.3, 0.39, 0.5) too.", "The remaining notes are on the crystal's structure and ground state.", "The crystal lies 30 meV per atom above another structure of this formula, a measured one (COD 9004194) in space group C2/c."], "on_the_method": {"known_error": "We have no test on bands as narrow as its electrons' and holes', whose masses depend strongly on the functional, and whose real carriers often hop as small polarons."}}, "run_times": {"this_property": ["r²SCAN single point with band energies, 5 runs (27 atoms, 32 k-points): from 12 s (bands at 26 k-points) to 1.7 min (bands at 320 k-points) on 16 vCPUs (AMD EPYC), summing to 4.6 min.", "r²SCAN single point with band energies (27 atoms, 32 k-points, bands at 2 k-points): 21 s on 4 vCPUs (AMD EPYC).", "BoltzTraP2, band interpolation and Boltzmann transport (27 atoms, 5 bands, 425 irreducible k-points): 5 s on 4 vCPUs (AMD EPYC).", "Together these used 76 vCPU-minutes."]}}